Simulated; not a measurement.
{"film": "amorphous In–Zn oxide (In:Zn = 1:1)", "defect": "one Cl in place of an O", "series": "Cl atoms in place of O in amorphous In–Zn oxide (In:Zn = 1:1), from site to site", "method": "Plane-wave PAW DFT in our DFT code, at the one k-point (¼, ¼, ¼) and at the film's own fixed lattice. r²SCAN found the structures, with the middle of a smooth cutoff at 330 eV in the searches and then at 540 eV. HSE06, DD-PBE0 and HISS are single points at those structures, at 510 eV. DD-PBE0 has 1/ε∞ = 0.248 of exact exchange, by the film's calculated ε∞, and HISS is a double range-separated hybrid. An even number of electrons was relaxed without spin, and then tested for a lower magnetic state in r²SCAN, but not in the hybrids. \"HSE06, relaxed\" is no single point, but has each structure converged again in HSE06. At each charge DFT relaxed starting structures about the site. Where a first round of those gave a form of the wanted sort, with an even number of electrons, a learned potential proposed more. The lowest form of that sort was taken, which needn't be the lowest in the cell. Where hops were searched, it then settled, step by step, into any lower minimum that it reaches with its charge kept, either over less than 0.2 eV or, if that minimum is no hop away, by a way no higher than its lowest hop. The film wasn't annealed about it. At +1 it's the ion Cl⁻ at the chosen O's site, or within 2.5 Å of it. At −1, r²SCAN searched for a form that traps two further electrons on metals, of which one lies within 4.2 Å of that site or of the ion. Where there is none, or the level (+1/−1) lies over the conduction edge, it's a shallow donor as far as this search shows, and any such trap is at most metastable. Its starts had the ion at or beside its site, so that form and level are for an ion that has had no time to diffuse away. Parting into a neutral vacancy and a distant ion is often lower, and is estimated apart, where both were calculated. That adds the vacancy's formation energy to that of the added ion that is its cell's lowest in r²SCAN, with no interaction or barrier. Charge 0 wasn't searched, since all three traps of one electron that we tested gave it to the band in a larger cell. A formation energy has the Fermi level at the same method's conduction edge, counts Cl from ½Cl₂ and O from ½O₂ at rest, and has Kumagai and Oba's correction for a charge's images. A level (q/q′) is the Fermi level at which those charges' lowest forms tie. Unless they say otherwise, levels are counted from the same method's conduction edge in the perfect cell, with its atoms at rest, so a positive one is in the band. The valence edge is that cell's highest filled level, and a level under it means that the holes would rather be in the band. Two charges' forms may lie at different places, and what is calculated from both then includes the energy of that move. The edges are from a 2×2×2 mesh through Γ. Electrons that spread over more than a quarter of the atoms are the band's, and give no value. Atoms' charges and spins, lengths and harmonic wavenumbers are r²SCAN's, the last with all but the defect's own atoms held. A free energy adds the ideal gases, those atoms' modes and an O₂'s spin states, less the chosen O's three modes for each O of the film that those atoms include or replace, and no other change in the film's vibrations or edges. To see whether the glass itself had relaxed, each of r²SCAN's forms was undone and relaxed, which can miss a gain. A form one hop away wasn't, and may include one. It's the end of a hop that was recorded, and others may end lower. In, Ga and Zn count as bonded to O, F or N within 2.65, 2.35 and 2.5 Å, and to Cl within 0.35 more. Two anions are bonded within 2.1 Å, or 2.3 with Cl. A metal's count of O leaves out an added O₂. Its bond to O is broken or made if it passes that length by 0.15 Å on both sides. Coordinates are in Å from the middle of the defect's anions, or from the O that has most of a lone hole, as are a form's distances to the chosen site and to other forms. The film's change leaves out any atom that is added or taken out, with its bonds.", "film's_making": "The film is modelled by 7 cubic, periodic and stoichiometric cells of 162 atoms, with no surface and no hydrogen of their own. A learned potential cooled each from a melt, at 10 K/ps from 1,900 to 700 K, at no pressure. 5 more of this film's cells were dropped for beginning to crystallise. r²SCAN relaxed the cells to zero pressure, though a cube keeps a shear stress of about 1 GPa, and aged them: it put a vacancy (neutral, and +2) or a proton at each O, or a hydride beside each metal atom, relaxed, undid that and relaxed again, and kept any form that was over 0.04 eV lower with no O–O or metal–metal bond. A wider search can still find lower ones. A sputtered or ALD film isn't made so, and its structure may differ.", "known_errors": "At 30 sites of ten such defects in three compositions, r²SCAN's search was repeated with up to twice the starts and other random shakes. Of their 55 forms, 51 kept their energy within 0.05 eV. The other four differed by 0.3 to 0.5 eV (20 to 35% of r²SCAN's mean gap), two each way, so a search can miss a lower form. The two that fell were among the five traps beside F or Cl, so the level (+1/−1) may well be too high, there by 0.15 eV. In cells four times as large, relaxed again in r²SCAN at the lower cutoff and with no new search, 55 formation energies moved by 0.13 eV, and 39 levels by 0.12 (root mean squares; both about 9% of that gap). Those of charged added O, of two holes and of two trapped electrons moved by up to 0.5. At the same structures, 16 r²SCAN levels differed in VASP by 0.04 eV, and 47 formation energies by 0.08 (root mean squares; 3 and 6% of that gap). At 15 sites this defect's formation energy at +1 was higher there, by 0.13 eV (9%) on average, for a reason that we haven't traced. From each method's conduction edge, 27 two-electron levels of added O, and of N, F or Cl in an O's place, lay on average 0.60 eV higher in r²SCAN than in the RPA with G₀W₀'s edge, and 0.42 higher in HSE06 (20 and 14% of G₀W₀'s gap). DD-PBE0's and HISS's differed from the RPA's by 2 and 4% of it (root mean squares).", "lab_check": "No energy or level of this defect in an amorphous film was compared with a measurement, so those and their trends with composition are unchecked. In crystals, the enthalpies of making ZnCl₂, GaCl₃ and InCl₃ from their metals' oxides and Cl₂, with O₂ given off, were compared with measured ones, at 298 K and with r²SCAN's harmonic modes. HSE06's were 0.06 eV off for each Cl (a root mean square; 25% of these small enthalpies), within our bar of 0.2 eV, r²SCAN's 28%, DD-PBE0's 24% and HISS's 9%. HSE06's changes between metals were off by 12% of the measured changes, within our bar of 50%. None has dispersion, which would lower these open crystals, so errors may cancel there. HSE06's gap of amorphous InGaZnO₄ is 21% under measured ones, and DD-PBE0's and HISS's are 8 to 9% over.", "cell": {"atoms": "In36 Zn36 O90", "side_Å": 12.81, "film's_density_g/cm³": 6.32}, "site": "cell 7, site 131 (In3Zn), an O that was chosen at random, apart from its cell's others", "that_O_in_the_perfect_film": {"its_metals_(and_how_many_O_each_has)": "Zn at 1.93 Å (4 O), In at 2.11 Å (6 O), In at 2.13 Å (6 O), In at 2.62 Å (6 O)", "Bader_charge_e": -1.31, "electron's_potential_energy_over_the_mean_at_O_eV": -0.17, "atoms_within_3.5_Å_of_it_xyz": "O 0.00 0.00 0.00; Zn -1.29 1.43 0.16; In 0.98 -0.15 1.86; In -1.09 -0.82 -1.63; In 2.06 0.55 -1.52; O 2.72 0.15 0.41; O 0.49 0.10 -2.85; O 1.30 -2.27 1.40; O -2.56 0.84 -1.26; In -0.54 -2.87 0.57; O 0.01 -2.73 -1.52; O -2.68 0.86 1.41; O -2.42 -2.19 -0.32; O -0.60 3.21 0.39; O -0.35 0.73 3.31; Zn 2.91 -1.77 0.27; O 1.88 2.60 -1.34; O 1.83 2.17 2.04"}, "cell's_gap_eV": {"r²SCAN": 0.79, "HSE06": 1.88, "DD-PBE0": 2.55, "HISS": 2.76, "HSE06, relaxed": 1.96}, "calculated_static_permittivity_in_the_correction": 14.6, "charges": [{"charge": "+1", "starting_structures": "35", "it_is": "a chloride ion", "its_anions": [{"atom": "Cl", "its_metals_(and_how_many_O_each_has)": "Zn at 2.32 Å (3 O), In at 2.67 Å (5 O), In at 2.87 Å (5 O), In at 2.95 Å (5 O)", "Bader_charge_e": -0.67}], "from_the_chosen_site_Å": 0.72, "film's_change": {"furthest_move": "Zn by 2.12 Å", "move_over_0.5_Å": "11 Zn, 10 In and 25 O", "bonds_broken": "12 In–O and 6 Zn–O", "bonds_made": "11 In–O and 10 Zn–O"}, "atoms_within_3.5_Å_xyz": "Cl 0.00 0.00 0.00; Zn -1.32 1.91 0.07; In 1.40 0.04 2.27; In 2.48 0.76 -1.23; O 1.07 0.50 -2.65; In -0.23 -2.74 1.06; In -1.00 -2.15 -1.94; O -2.37 1.17 1.57; O -2.10 -2.29 0.00; O 1.62 -1.98 1.77; O 3.05 0.38 0.75; O 0.02 3.25 0.49; O 0.40 -3.25 -0.91; In -2.95 -0.96 1.56", "its_own_atoms'_wavenumbers_cm⁻¹": [248, 184, 173], "formation_energy_eV": {"r²SCAN": 0.7, "HSE06": 0.62, "DD-PBE0": 0.93, "HISS": 0.68, "HSE06, relaxed": 0.67}, "of_which_the_images'_correction_in_r²SCAN_eV": 0.07, "to_add_for_a_free_energy_eV": {"against": "1 bar of Cl₂ and 0.2 bar of O₂"}}, {"charge": "−1", "starting_structures": "48, of which 39 shared their charge with a band, or had no bond to hold it", "it_is": "a chloride ion, with two electrons trapped near it", "its_anions": [{"atom": "Cl", "its_metals_(and_how_many_O_each_has)": "Zn at 2.33 Å (2 O), Zn at 2.38 Å (3 O), In at 2.71 Å (5 O)", "Bader_charge_e": -0.7}], "trapped_electrons": {"of_the_highest_filled_level": "In with 5 O has 15% (and gains 0.53 e), Zn with 2 O has 14% (and gains 0.34 e)", "closest_of_those_metals": "In–Zn at 2.61 Å, against 3.24 in the perfect film"}, "from_the_chosen_site_Å": 1.74, "film's_change": {"furthest_move": "Zn by 2.05 Å", "move_over_0.5_Å": "8 Zn, 19 O and 8 In", "bonds_broken": "10 In–O and 7 Zn–O", "bonds_made": "11 In–O and 9 Zn–O"}, "atoms_within_3.5_Å_xyz": "Cl 0.00 0.00 0.00; Zn 0.34 1.25 1.94; Zn -1.71 0.48 -1.58; In -0.32 -2.41 -1.20; O 2.02 0.23 -1.90; O -1.49 0.91 2.51; O -1.28 -2.70 0.75; O -1.82 -1.30 -2.17; In -2.01 -1.20 2.14; O -2.88 1.66 -0.64; O 1.35 -3.12 -0.25; In 3.37 0.48 -0.43; O -1.07 1.97 -2.66", "its_own_atoms'_wavenumbers_cm⁻¹": [261, 171, 151], "trapped_electrons'_Kohn–Sham_level_from_the_conduction_edge_eV": {"r²SCAN": 0.57, "HSE06": 0.28, "DD-PBE0": -0.29, "HISS": 0.08, "HSE06, relaxed": -0.12}, "formation_energy_eV": {"r²SCAN": 3.15, "HSE06": 2.95, "DD-PBE0": 2.7, "HISS": 2.65, "HSE06, relaxed": 2.82}, "of_which_the_images'_correction_in_r²SCAN_eV": 0.1, "to_add_for_a_free_energy_eV": {"against": "1 bar of Cl₂ and 0.2 bar of O₂"}}], "between_the_charges'_forms_in_r²SCAN_Å": {"+1 and −1": 1.1}, "levels_from_the_conduction_edge_eV": {"(+1/−1)": {"r²SCAN": 1.23, "HSE06": 1.16, "DD-PBE0": 0.88, "HISS": 0.99, "HSE06, relaxed": 1.08}}, "stablest_of_these_charges_at_the_conduction_edge,_before_any_hop": {"r²SCAN": "+1", "HSE06": "+1", "DD-PBE0": "+1", "HISS": "+1", "HSE06, relaxed": "+1"}, "those_methods_agree_on_it": true, "formation_energy_of_this_site's_bare_vacancy,_before_any_settling_elsewhere,_by_charge_eV": {"+2": {"r²SCAN": 3.04, "HSE06": 3.13, "DD-PBE0": 3.74, "HISS": 4.29, "HSE06, relaxed": 3.15}, "0": {"r²SCAN": 3.36, "HSE06": 3.15, "DD-PBE0": 3.17, "HISS": 3.67, "HSE06, relaxed": 3.15}}, "energy_of_filling_it_from_½Cl₂,_with_electrons_at_the_conduction_edge_eV": {"from charge 0 to +1": {"r²SCAN": -2.66, "HSE06": -2.53, "DD-PBE0": -2.24, "HISS": -2.99, "HSE06, relaxed": -2.48}, "from charge +2 to +1": {"r²SCAN": -2.34, "HSE06": -2.5, "DD-PBE0": -2.81, "HISS": -3.61, "HSE06, relaxed": -2.48}}, "if_it_parts_into_that_vacancy_and_a_distant_ion": {"added_ions_compared_in_this_cell": 1, "formation_energy_of_the_lowest_at_−1_eV": {"r²SCAN": -0.81, "HSE06": -0.58, "DD-PBE0": -0.9, "HISS": -1.02, "HSE06, relaxed": -0.64}, "its_sum_with_the_neutral_vacancy's_eV": {"r²SCAN": 2.55, "HSE06": 2.57, "DD-PBE0": 2.27, "HISS": 2.64, "HSE06, relaxed": 2.5}, "that_sum_over_the_searched_form_at_−1_eV": {"r²SCAN": -0.6, "HSE06": -0.38, "DD-PBE0": -0.43, "HISS": -0.01, "HSE06, relaxed": -0.32}, "level_(+1/−1)_with_that_sum,_from_the_conduction_edge_eV": {"r²SCAN": 0.93, "HSE06": 0.97, "DD-PBE0": 0.67, "HISS": 0.98, "HSE06, relaxed": 0.92}}, "notes": ["At charge +1, the film doesn't go back once the defect is undone, but in r²SCAN stays 0.51 eV over where it began.", "At charge −1, in r²SCAN, HSE06, DD-PBE0, HISS and relaxed HSE06, the highest filled level lies over the conduction edge or within 0.3 eV of it, so in a larger cell the band may take its electrons.", "At charge −1, the film doesn't go back once the defect is undone, but in r²SCAN stays 0.45 eV over where it began.", "In r²SCAN, HSE06, DD-PBE0, HISS and relaxed HSE06 it's a shallow donor here, unless the ion can leave its site behind, and this form at −1 is at most metastable."], "note_on_the_runs": "A run of rough relaxations has up to four, with the time of all and the steps of the longest.", "run_times": ["rough r²SCAN relaxations of a search, in our DFT code, 39 runs (162 atoms): 152 to 3,115 s each on 4 vCPUs (AMD EPYC, Intel Xeon).", "relaxations with a learned potential, and not DFT (162 atoms): 6 s on one shared H100.", "r²SCAN relaxation and single point, in our DFT code, 4 runs (162 atoms): 152 to 432 s each on 8 vCPUs (AMD EPYC, Intel Xeon).", "single points in HSE06, DD-PBE0, HISS, with the search for lower states, in our DFT code, 2 runs (162 atoms): 45 to 56 s each on one H100.", "HSE06 relaxation and single point, in our DFT code, 2 runs (162 atoms): 35 to 51 s each on one H100.", "r²SCAN force constants by finite differences, in our DFT code, 3 runs (162 atoms): 196 to 379 s each on 8 vCPUs (AMD EPYC, Intel Xeon).", "the molecule Cl₂ in each method, with its modes, in our DFT code (2 atoms): 231 s on 8 vCPUs (Intel Xeon).", "the molecule O₂ in each method, in our DFT code (2 atoms): 44 s on one H200.", "rough r²SCAN relaxations of a search, in our DFT code (162 atoms): 11 s on one H200.", "r²SCAN relaxation and single point, in our DFT code (162 atoms): 11 s on one H200.", "single points in HSE06, DD-PBE0, HISS, with the search for lower states, in our DFT code (162 atoms): 60 s on one H200.", "HSE06 relaxation and single point, in our DFT code (162 atoms): 21 s on one H200.", "single points in r²SCAN, HSE06, DD-PBE0, HISS, with the search for lower states, in our DFT code (162 atoms): 129 s on one H200.", "single points in HSE06, with the search for lower states, in our DFT code (162 atoms): 36 s on one H200."]}